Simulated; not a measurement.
{"formula": "SrSc2Se4", "space_group": "Pnma", "property": "refractive index and optical absorption", "method": {"name": "r²SCAN+rVV10 by independent particles, moved to HSE06's gap, without excitons, local fields, phonons or spin–orbit coupling", "program": "dft", "known_error": "In our tests on 54 crystals with direct gaps over 1.2 eV, it missed the refractive index measured below the gap by 3% on average, while Abbe numbers were about a quarter too high, and absorption near the edge was often only half the measured."}, "notes": ["The onsets share the error of HSE06's gap. In our tests on 150 semiconductors to which it gave 1 to 4 eV, HSE06 missed the measured gap by 0.3 eV on average, and was up to about 1 eV too narrow in ionic ones.", "The remaining notes are on the crystal's structure and ground state.", "The gap in r²SCAN+rVV10 is typically 20 to 30% too narrow, by our tests."], "caution": "Some of these results are doubtful; see the notes after them.", "structure": {"cell": {"a": 12.181, "b": 3.941, "c": 14.275}, "sites": [["Sr", "4c", 0.238, 0.25, 0.1691], ["Sc", "4c", 0.0574, 0.25, 0.3901], ["Sc", "4c", 0.0819, 0.25, 0.9031], ["Se", "4c", 0.0899, 0.25, 0.5747], ["Se", "4c", 0.2969, 0.25, 0.8406], ["Se", "4c", 0.3759, 0.25, 0.5287], ["Se", "4c", 0.4709, 0.25, 0.2846]], "relaxed_in": "r²SCAN+rVV10", "starting_structure": "a calculated one from the Alexandria database"}, "values": {"refractive_index_at_long_wavelengths": 2.68, "electronic_permittivity": 7.2, "refractive_index_at_589_nm": 3.01, "refractive_index_at_589_nm_by_polarisation": {"along a": 2.94, "along b": 3.06, "along c": 3.03}, "birefringence_at_long_wavelengths": 0.079, "birefringence_at_589_nm": 0.126, "abbe_number": null, "onset_of_direct_absorption_at_1_per_μm_eV": 2.38, "onset_above_band_gap_eV": 0.58, "onset_of_direct_absorption_at_10_per_μm_eV": 2.89, "direct_absorption_at_589_nm_per_μm": 0.043, "efficiency_of_an_ideal_solar_cell_0.5_μm_thick_by_direct_absorption_percent": 12.3}, "ground_state": {"method": "r²SCAN+rVV10", "program": "dft", "energy_above_hull_meV_per_atom": 0, "magnetic_order": "none"}, "notes_on_the_results": {"notes": ["Every transition is moved up by 0.50 eV, which makes the least direct gap 1.80 eV, as in HSE06. That is also its band gap.", "The transition across r²SCAN+rVV10's least direct gap, at Γ, is forbidden or nearly so: its Kane energy 2|p|²/m is under 0.01 eV. The first transition at that point whose mean Kane energy is 1 eV or more lies 0.98 eV higher.", "Direct absorption that is under 1 per μm, but can still matter in a thick piece, begins at the least direct gap of 1.80 eV.", "Some polarisation reaches 1 per μm at 2.26 eV, and at 2.44 eV all of them do, a spread of 0.17 eV. By axis, it is first reached at 2.30 eV along a, 2.44 eV along b and 2.26 eV along c.", "Up to 9 eV, the mean ε₂, smoothed by 0.1 eV, has peaks of 11 at 3.6 eV and 8.0 at 5.3 eV.", "Light of 589 nm lies above the direct gap, so the index there is the real part of a complex one, which we haven't tested and which can change fast with the wavelength. The mean index rises by 0.3783 from 656 to 486 nm, for an Abbe number of 5.3, which doesn't count, since the crystal absorbs at or near those wavelengths.", "Sunlight (AM1.5G) offers 19.7 mA/cm² above the band gap of 1.80 eV, of which a film 500 nm thick on a mirror, with no reflection at its front, absorbs 9.1. With only the radiative loss of a perfect absorber with that gap, a film's efficiency would be 12.3%.", "Spin–orbit coupling, which is left out, narrows the band gap by 0.08 eV, and may move the onsets by as much."]}, "run_times": {"this_property": ["HSE06 single point with band energies (28 atoms, 12 k-points, bands at 4 k-points): 41 s on 32 vCPUs (AMD EPYC).", "r²SCAN+rVV10 single point with independent-particle optics (28 atoms, 24 k-points, 377 bands, k·p interpolation between the k-points): 4.2 min on 4 vCPUs (AMD EPYC).", "r²SCAN+rVV10 single point with independent-particle optics (28 atoms, 24 k-points, 1 k-point for the optics, 102 empty bands): 41 s on 16 vCPUs (AMD EPYC).", "Together these used 50 vCPU-minutes."]}}